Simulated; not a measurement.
{"formula": "Nb8Ru", "space_group": "I4/mmm", "property": "plasma frequency and Fermi velocity", "method": {"name": "r²SCAN", "program": "The DFT code and BoltzTraP2 26.3.1", "known_error": "In our tests on 28 metals, its plasma frequencies missed the measured ones by 13% in the median and were mostly too high, most of all in the magnets Fe and FeSn, at 1.7 and 2.6 times the measured."}, "notes": ["BoltzTraP2 interpolated the bands from 2418 irreducible k-points. The sums over the Fermi surface are at 300 K, without spin–orbit coupling. The plasma frequency is Drude's, unscreened. All electrons are taken to have one mean free path λ, which isn't calculated. Correlations that make electrons heavier are left out."], "values": {"plasma_frequency_eV": 6.12, "rms_fermi_velocity_1e5_m_per_s": 5.17, "resistivity_times_mean_free_path_1e-16_ohm_m2": 7.51, "lowest_plasma_frequency_eV": 5.51, "highest_plasma_frequency_eV": 7.19, "resistivity_times_mean_free_path_along_best_axis_1e-16_ohm_m2": 5.38, "resistivity_times_mean_free_path_along_worst_axis_1e-16_ohm_m2": 9.36}, "structure": {"cell": {"a": 9.788, "c": 3.273}, "sites": [["Nb", "8h", 0.3374, 0.3374, 0], ["Nb", "8i", 0.3309, 0, 0], ["Ru", "2a", 0, 0, 0]], "relaxed_in": "r²SCAN", "starting_structure": "a calculated one from the Open Quantum Materials Database"}, "ground_state": {"method": "r²SCAN", "program": "dft", "energy_above_hull_meV_per_atom": 0, "magnetic_order": "none"}, "notes_on_the_results": {"notes": ["The plasma frequency is 5.51 eV in the ab plane and 7.19 along c, with a root mean square of 6.12.", "The resistivity times λ is 9.36 × 10⁻¹⁶ Ω m² in the ab plane and 5.38 along c, with a harmonic mean of 7.51."]}, "run_times": {"this_property": ["r²SCAN single point with band energies (9 atoms, 375 k-points, bands at 78 k-points): 12 s on 4 vCPUs (AMD EPYC).", "r²SCAN single point with band energies, 9 runs (9 atoms, 375 k-points): from 8 s (bands at 134 k-points) to 21 s (bands at 1,209 k-points) on 16 vCPUs (AMD EPYC), summing to 2.0 min.", "BoltzTraP2, band interpolation and Boltzmann transport, 5 runs (9 atoms): from 7 s (11 bands, 78 irreducible k-points) to 60 s (11 bands, 2,418 irreducible k-points) on 4 vCPUs (AMD EPYC), summing to 1.7 min.", "Together these used 40 vCPU-minutes."]}}